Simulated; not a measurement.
{"formula": "K3PaSn2S6", "space_group": "C2/m", "property": "point defect", "of": {"defect": "N on S's site", "site": ["S", "4i", 0.2609, 0, 0.7071]}, "method": {"name": "HSE06 supercell at one k-point, with the atoms held where r²SCAN+rVV10 left them after a search in PBEsol, and corrected for its size", "program": "VASP 6.6.1, with our DFT code for the band gap and the permittivities, and pydefect 0.10.1 for the correction"}, "notes": ["Charges from +1 to −1 were calculated, in a supercell of 48 atoms whose images lie 11.2 Å apart. There, at one mean-value k-point, away from Γ, VASP relaxed eleven defect structures with PBEsol, and then, with r²SCAN+rVV10, the best at each charge that the defect held. A relaxation stops, often at its first step in the second functional, once it is predicted to gain under 4 meV more in the first or 8 meV in the second, and that gain is counted. One that runs out of steps may have up to 50 meV left. The size correction (after Kumagai and Oba) uses a static permittivity of 7 to 42 by axis. Of two sites it is on the one that is lowest at a charge of −1, by 0.03 eV in PBEsol. Its other charges were started only there, and on another site its levels may differ.", "Only the nearest neighbours are listed, so longer bonds may be left out.", "A shallow level's depth isn't the hybrid's own, since the model takes its mass and permittivity from the study in r²SCAN.", "The remaining notes are on the crystal's structure and ground state.", "Few compounds of Pa have been made, so a missing competing phase is likelier than usual.", "The gap in r²SCAN+rVV10 is typically 20 to 30% too narrow, by our tests.", "With spin–orbit coupling a gap in r²SCAN+rVV10 is usually too narrow, so it needn't be nearer the real one than the gap without."], "caution": "Some of these results are doubtful; see the notes after them.", "structure": {"cell": {"a": 7.24, "b": 12.52, "c": 7.479, "beta": 108.74}, "sites": [["K", "2a", 0, 0, 0], ["K", "4g", 0, 0.3246, 0], ["Pa", "2d", 0, 0.5, 0.5], ["Sn", "4h", 0, 0.1653, 0.5], ["S", "4i", 0.2609, 0, 0.7071], ["S", "8j", 0.2228, 0.3454, 0.7049]], "relaxed_in": "r²SCAN+rVV10", "starting_structure": "a calculated one from the Alexandria database"}, "values": {"host_band_gap_eV": 2.06, "stable_charges": [0, -1], "transition_levels": [{"charges": "0/-1", "above_valence_band_eV": 0.02, "below_conduction_band_eV": 2.04, "kind": "shallow acceptor"}]}, "ground_state": {"method": "r²SCAN+rVV10", "program": "our DFT code", "energy_above_hull_meV_per_atom": 0, "magnetic_order": "none"}, "notes_on_the_results": {"notes": ["VASP then ran HSE06 on two of the defect's structures and on the perfect cell, with the atoms held. Those are the states that were stable in r²SCAN or might become so, and the hybrid hasn't tested any other charge. The valence-band top is the perfect cell's highest level, moved by r²SCAN's step from its k-point to the true top, and the gap of 2.1 eV is HSE06's by our DFT code. These values leave out spin–orbit coupling, which narrows the ground state's gap by 0.16 eV.", "As the Fermi level rises through the gap, the defect's charge goes from 0 to −1. (0/−1) is shallow: no deeper state of its hole was found, and a hydrogen-like model with a calculated band mass of 0.9 free-electron masses binds it by roughly 0.023 eV. No positive state was found to be stable in the gap.", "Counting from the valence-band top, the study from r²SCAN+rVV10's energies, in the same gap, has (0/−1) shallow, about 0.023 eV from the valence-band top by a hydrogen-like model.", "At a charge of −1, it has 1 Pa at 2.05 Å, 2 Sn at 2.37 Å and 1 K at 3.39 Å, where S had 1 Pa at 2.67 Å, 2 Sn at 2.89 Å and 2 K at 3.19 Å (of which 1 K is now 3.40 Å away), and lies 0.6 Å off the site.", "In HSE06 some of the charge is in a band at a charge of 0, so that state is left out.", "Much of the conduction-band bottom lies on Pa, whose 5f levels r²SCAN+rVV10 misplaces, so the defect's levels are less sure than usual.", "These further numbers aren't settled. A state at a charge of 0 isn't counted, since some of the charge is in a band. If it is counted, then by HSE06's own states, at 0 and −1, (0/−1) lies 0.15 eV above the valence-band top. The energy of so spread a hole depends on the cell. At its one k-point, the perfect crystal's highest filled level lies 0.00 eV below the valence-band top, and the hole gains up to 0.10 eV by exchange with itself."], "on_the_method": {"known_error": "Only two deep acceptors' levels were checked, which were 0.06 and 0.13 eV deeper than measured."}}, "run_times": {"this_property": ["Our DFT code, r²SCAN single point, 2 runs (12 atoms): 7 s (30 k-points) and 18 s (5×5×5 k-mesh) on 4 vCPUs (AMD EPYC).", "Our DFT code, r²SCAN single point with band energies, 2 runs (12 atoms, 30 k-points): 7 s (bands at 56 k-points) and 9 s (bands at 77 k-points) on 16 vCPUs (AMD EPYC).", "Our DFT code, r²SCAN single point with band energies (12 atoms, 63 k-points, bands at 4 k-points): 15 s on 4 vCPUs (AMD EPYC).", "Our DFT code, HSE06 single point with band energies (12 atoms, 60 k-points, bands at 4 k-points): 3.3 min on 16 vCPUs (Intel Xeon).", "Our DFT code, r²SCAN DFPT Γ-point phonons, permittivity and Born charges with their ground state (12 atoms, 84 k-points, 128-point k-mesh for the field's response in a reduced basis, 1,152-point k-mesh for the sum of the electric susceptibility): 14 min on 16 vCPUs (AMD EPYC).", "pydefect, finite-size charge corrections, 11 runs: 2 to 3 s each on 4 vCPUs, summing to 27 s.", "Its runs, timed or not, include those on the perfect crystal, and the semilocal search for the defect's structures."]}}